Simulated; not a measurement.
{"material": "amorphous Al₆₅Si₃₅ oxynitride with 18% N", "nominal_atomic_percent": {"Al": 25.62, "N": 10.9, "O": 49.67, "Si": 13.8}, "how_its_cells_were_made": "The learned potential PET-MAD-S 1.6 cooled 6 melts of about 101 atoms (starting temperature 3900 to 4300 K) at 85 to 95 K/ps, with its pressure corrected to DFT's, to 45% of their starting temperature, and then to 300 K in a few ps. VASP, in r²SCAN+rVV10 without spin, then relaxed each glass's atoms and volume at 0 K. Springs kept the hot anions from pairing. So fast a quench leaves more disorder than a real glass has, and the composition may really crystallise or unmix.", "cell": "Number 1 of 6. One cell's values scatter about the glass's.", "atoms_in_the_cell": {"Al": 25, "N": 11, "O": 49, "Si": 14}, "structure": {"method": "A learned potential's quench, last relaxed in r²SCAN+rVV10 by our DFT code.", "cubic_cell_side_angstrom": 10.346, "positions_angstrom": {"Al": [[4.67, 3.07, 6.93], [10.12, 2.81, 7.67], [6.72, 9.41, 10.31], [1.6, 5.48, 0.65], [8.07, 4.43, 9.42], [2.37, 4.74, 3.29], [3.53, 9.96, 4.2], [7.99, 7.4, 8.34], [3.06, 2.32, 4.02], [10.24, 3.33, 4.77], [7.67, 7.13, 4.22], [2.44, 4.57, 6.28], [8.26, 4.61, 3.55], [3.4, 7.31, 4.93], [8.15, 1.44, 9.78], [0.36, 2.96, 0.13], [6.11, 6.21, 0.18], [2.89, 9.28, 7.33], [8.73, 1.47, 2.58], [0.54, 6.54, 4.75], [5.46, 0.7, 2.5], [8.14, 0.1, 7.44], [0.2, 8.18, 7.85], [5.32, 0.6, 7.97], [5.38, 3.0, 10.07]], "N": [[9.75, 10.24, 2.82], [6.84, 0.24, 8.87], [1.78, 8.58, 8.55], [4.3, 2.05, 8.73], [0.93, 7.98, 3.58], [2.31, 5.8, 4.89], [7.82, 5.61, 0.35], [5.1, 4.78, 9.91], [3.67, 8.26, 3.24], [2.33, 0.67, 7.31], [8.27, 5.49, 7.73]], "O": [[8.78, 8.1, 1.24], [8.83, 3.48, 6.26], [8.08, 0.03, 0.69], [1.47, 3.81, 1.12], [1.31, 2.38, 9.02], [6.18, 3.97, 6.82], [5.47, 2.34, 1.49], [5.59, 9.51, 1.48], [5.4, 1.43, 6.42], [9.15, 1.38, 8.25], [4.74, 7.0, 5.92], [0.76, 4.51, 7.18], [9.32, 2.08, 0.87], [3.9, 3.8, 3.06], [0.19, 9.76, 0.13], [8.97, 8.92, 7.88], [9.71, 3.82, 9.2], [8.45, 6.23, 2.84], [7.52, 5.48, 5.05], [6.83, 7.78, 9.7], [6.85, 7.78, 7.06], [7.63, 0.53, 5.81], [2.66, 0.32, 10.0], [10.0, 5.06, 4.41], [8.98, 8.15, 4.69], [1.51, 3.29, 3.87], [2.87, 8.86, 5.63], [7.12, 0.95, 3.19], [2.18, 8.43, 0.99], [5.1, 6.95, 1.34], [7.14, 2.92, 9.64], [2.26, 0.82, 4.66], [6.68, 4.34, 2.77], [0.48, 2.16, 6.08], [0.19, 6.9, 6.51], [2.39, 6.12, 2.15], [3.74, 0.97, 2.9], [0.25, 9.92, 5.57], [0.08, 6.13, 1.05], [5.29, 10.19, 4.4], [3.64, 4.6, 7.57], [4.66, 9.26, 7.61], [5.61, 2.44, 4.24], [9.93, 6.81, 8.84], [4.6, 6.9, 8.49], [2.45, 5.76, 9.55], [9.0, 2.94, 3.55], [6.32, 7.86, 3.51], [3.33, 3.11, 5.69]], "Si": [[8.9, 6.47, 1.27], [5.47, 3.35, 2.87], [6.31, 1.02, 4.97], [2.64, 1.45, 8.79], [3.91, 5.47, 8.94], [1.32, 0.77, 5.97], [9.43, 9.57, 1.29], [5.21, 8.1, 2.41], [10.12, 9.17, 4.11], [5.28, 7.7, 7.25], [7.59, 4.57, 6.44], [2.19, 7.76, 2.45], [10.02, 5.71, 7.62], [1.72, 9.32, 10.06]]}}, "density": {"method": "The volume that VASP's r²SCAN+rVV10 gave after the learned potential's quench.", "known_error": "It was 4% from the measured density (root mean square) in 45 oxide glasses and dense films.", "g_per_cm3": 3.01}, "thermal_conductivity": {"method": "Calculated by the harmonic theory of Allen and Feldman, in r²SCAN+rVV10 without spin, by our plane-wave PAW DFT code. That relaxed the cell's atoms again at its volume, to 0.003 eV/Å, and found its force constants by perturbation theory, at 500 eV and Γ. They were interpolated to 4×4×4 wavevectors, with the long-ranged forces of the Born charges. A mode's diffusivity sums its couplings to the others by the heat flux, and we gave that sum's delta function a Gaussian's standard deviation of 1.6 meV, which is four spacings of the lower half of the modes. The modes have Bose–Einstein statistics, and the structure is frozen at every temperature. Anharmonicity, the long free paths of sound waves, any electrons' heat and a film's interfaces are left out.", "known_error": "It usually reads low, and it failed its check on films. For about 55 bulk oxide glasses at room temperature, it gave a median 0.8 of the measured value, and 0.65 to 1.1 for eight in ten. About a quarter of those were measured as diffusivities, which we multiplied by our own heat capacities. For 19 oxide and nitride films the median was 0.8 too, but that range was 0.5 to 1.6, and it predicted the changes between one laboratory's films no better than assuming none. In–Zn and In–Ga–Zn oxides read 0.45 to 0.75, and no oxide of Hf or Zr could be checked. Other temperatures are nearly unchecked, and the cold values can be much lower still, as Si₃N₄'s was at 100 K.", "cautions": ["Some of these results are doubtful; see the notes after them."], "at_300_k_w_per_m_k": 1.35, "along_x_y_and_z_at_300_k_w_per_m_k": [1.37, 1.39, 1.29], "by_temperature_w_per_m_k": {"100 K": 0.531, "150 K": 0.828, "200 K": 1.06, "250 K": 1.23, "300 K": 1.35, "400 K": 1.52, "500 K": 1.61, "600 K": 1.67}, "notes_on_the_results": {"cautions": ["In this cell, halving or doubling the Gaussian changes the value at 100 K by 11%."]}}, "dielectric_response": {"method": "Perturbation theory in r²SCAN+rVV10 by our DFT code, on a shifted 2×2×2 mesh, with the ions' part from the harmonic modes at Γ. One soft mode can dominate that part in a cell.", "known_error": "These weren't themselves checked against measurements. In 356 oxide cells both constants were a median 2% above those of a method in VASP, whose static constant erred by about 25% against measured oxides. That one was 1.6 to 1.8 times too high for five of nine films with much La or Zr, and only 0.4 to 0.6 of the four highest measured constants, those of Nb₂O₅, SrTa₂O₆, LaLuO₃ and a bismuth borate.", "electronic_dielectric_constant": 2.96, "static_dielectric_constant": 9.51, "mean_born_charges_e": {"Al": 2.77, "N": -2.16, "O": -1.86, "Si": 3.26}}, "run_times": ["r²SCAN+rVV10 relaxation, perturbation theory with a field and Allen–Feldman sums in our DFT code (99 atoms): 427 s on 16 vCPUs (AMD EPYC)."]}